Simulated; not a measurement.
{"formula": "C8H8O2", "space_group": "P2_1/c", "property": "point defect", "of": {"defect": "O vacancy", "site_is_one_of": [["O", "4e", 0.1147, 0.0512, 0.872], ["O", "4e", 0.24, 0.7164, 0.4665]]}, "method": {"name": "HSE06 supercell at one k-point, with the atoms held where r²SCAN+rVV10 left them after a search in PBEsol, and corrected for its size", "program": "VASP 6.6.1, with our DFT code for the band gap and the permittivities, and pydefect 0.10.1 for the correction", "known_error": "Seven anion vacancies' levels were 0.5 eV from measured ones on average."}, "notes": ["Charges from +2 to −2 were calculated, in a supercell of 144 atoms whose images lie 11.1 Å apart. There, at one mean-value k-point, away from Γ, VASP relaxed eight defect structures with PBEsol, and then, with r²SCAN+rVV10, the best at each charge that the defect held. A relaxation stops, often at its first step in the second functional, once it is predicted to gain under 4 meV more in the first or 8 meV in the second, and that gain is counted. One that runs out of steps may have up to 50 meV left. The size correction (after Kumagai and Oba) uses a static permittivity of 2.7 to 4.7 by axis.", "VASP then ran HSE06 on one of the defect's structures and on the perfect cell, with the atoms held. Those are the states that were stable in r²SCAN or might become so, and the hybrid hasn't tested any other charge. The valence-band top is the perfect cell's highest level, moved by r²SCAN's step from its k-point to the true top, and the gap of 3.7 eV is HSE06's by our DFT code.", "The remaining notes are on the crystal's structure and ground state.", "In a crystal of molecules, the gap in r²SCAN+rVV10 was typically 35 to 45% narrower than by G₀W₀ in our tests."], "caution": "Some of these results are doubtful; see the notes after them.", "values": {"host_band_gap_eV": 3.69, "stable_charges": [0], "transition_levels": []}, "structure": {"cell": {"a": 7.35, "b": 8.375, "c": 10.634, "beta": 93.59}, "sites": [["C", "4e", 0.1128, 0.1724, 0.3382], ["C", "4e", 0.1567, 0.0202, 0.3786], ["C", "4e", 0.1624, 0.1965, 0.9147], ["C", "4e", 0.2496, 0.5066, 0.996], ["C", "4e", 0.2574, 0.2208, 0.0315], ["C", "4e", 0.2855, 0.6715, 0.0369], ["C", "4e", 0.2988, 0.1256, 0.5715], ["C", "4e", 0.3763, 0.7026, 0.1647], ["H", "4e", 0.0399, 0.1925, 0.2479], ["H", "4e", 0.1162, 0.581, 0.8201], ["H", "4e", 0.1652, 0.5343, 0.4275], ["H", "4e", 0.2953, 0.1187, 0.0902], ["H", "4e", 0.2977, 0.6513, 0.2387], ["H", "4e", 0.3692, 0.1085, 0.6631], ["H", "4e", 0.3891, 0.6691, 0.6791], ["H", "4e", 0.5117, 0.6478, 0.1725], ["O", "4e", 0.1147, 0.0512, 0.872], ["O", "4e", 0.24, 0.7164, 0.4665]], "relaxed_in": "r²SCAN+rVV10", "starting_structure": "a measured one from the Crystallography Open Database"}, "ground_state": {"method": "r²SCAN+rVV10", "program": "our DFT code", "energy_above_hull_meV_per_atom": 169, "magnetic_order": "none"}, "notes_on_the_results": {"notes": ["The defect is neutral at every Fermi level, with no level found in the gap. No positive state was found to be stable in the gap. No negative state was found to be stable in the gap.", "Counting from the valence-band top, the study from r²SCAN+rVV10's energies, in the same gap, has no level in the gap.", "At a charge of 0, its nearest H (at first 0.99 Å away) moves about 0.4 Å inwards, and one C and one H have formed a bond of 1.09 Å.", "It didn't settle on every site, so a lower one may have been missed.", "HSE06 often makes so wide a gap too narrow, by a few tenths of an eV or, in the widest, by over 2 eV, so levels may lie further from one edge or both than is given, and one just inside the true gap may be missed.", "The remaining notes are on the crystal's structure and ground state.", "Its volume ends 5% smaller than in the measured structure from which it began. The calculation leaves out thermal and zero-point expansion."]}, "run_times": {"this_property": ["Our DFT code, r²SCAN single point, 2 runs (72 atoms): 7 s (18 k-points) and 13 s (60 k-points) on 16 vCPUs (AMD EPYC).", "Our DFT code, r²SCAN single point with band energies, 3 runs (72 atoms): from 7 s (36 k-points, bands at 4 k-points) to 21 s (18 k-points, bands at 68 k-points) on 16 vCPUs (AMD EPYC), summing to 36 s.", "Our DFT code, HSE06 single point (72 atoms, 18 k-points): 1.9 min on 32 vCPUs (AMD EPYC).", "Our DFT code, r²SCAN DFPT Γ-point phonons, permittivity and Born charges with their ground state (72 atoms, 24 k-points, further k-points of its own for the field's response): 3.5 min on 16 vCPUs (AMD EPYC).", "pydefect, finite-size charge corrections, 6 runs: 2 to 3 s each on 4 vCPUs (AMD EPYC), summing to 15 s.", "Its runs, timed or not, include those on the perfect crystal, and the semilocal search for the defect's structures."]}}